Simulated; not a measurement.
{"formula": "SrCa(CO3)2", "space_group": "C2/c", "property": "spin–orbit splittings at the band edges", "method": {"name": "r²SCAN with spin–orbit coupling", "program": "dft", "known_error": "In our tests on 11 semiconductors with no atom heavier than tellurium, r²SCAN's split-off energies were typically 5% under the measured ones (in Carrier and Wei, arXiv:cond-mat/0403409), while its gaps are usually too narrow, and its spin splittings have had only one test against measurement (Sakano et al., arXiv:1205.3005)."}, "notes": ["The bands, and so the gap, were made self-consistent with spin–orbit coupling, with no atom moved.", "The crystal has an inversion, which with time reversal keeps every level twofold, so no band's spins are split.", "Coordinates of k are in the reciprocal axes of the conventional cell.", "The remaining notes are on the crystal's structure and ground state.", "The gap in r²SCAN is typically 20 to 30% too narrow, by our tests."], "caution": "The crystal's structure or ground state is in some doubt; see the notes after the results.", "structure": {"cell": {"a": 8.315, "b": 9.761, "c": 6.556, "beta": 109.87}, "sites": [["Sr", "4e", 0, 0.1485, 0.25], ["Ca", "4e", 0, 0.5958, 0.25], ["C", "8f", 0.2478, 0.1191, 0.7192], ["O", "8f", 0.1062, 0.3807, 0.1269], ["O", "8f", 0.1638, 0.2308, 0.6614], ["O", "8f", 0.1934, 0.0073, 0.6145]], "relaxed_in": "r²SCAN", "starting_structure": "a calculated one from the Alexandria database"}, "values": {"r²SCAN_gap_without_the_coupling_eV": 5.43, "r²SCAN_gap_with_the_coupling_eV": 5.43, "valence_top_at": "zone-boundary point k = (0, 1, 0)", "conduction_bottom_at": "near k = (0.44, 0, −0.42)", "valence_spin_splitting_meV": 0, "valence_spin_splitting_coefficient_α_eV_Å": 0, "conduction_spin_splitting_meV": 0, "conduction_spin_splitting_coefficient_α_eV_Å": 0}, "ground_state": {"method": "r²SCAN", "program": "dft", "energy_above_hull_meV_per_atom": 15, "magnetic_order": "none"}, "notes_on_the_results": {"notes": ["Without the coupling, neither edge is a threefold level that lies clear of the other bands, so no split-off energy is given.", "The remaining notes are on the crystal's structure and ground state.", "Another structure of this formula, one from the Materials Project in space group Pmc2_1, lies 13 meV per atom below the crystal."]}, "run_times": {"this_property": ["r²SCAN+SOC single point with band energies (20 atoms, 45 k-points, with a search for the band edges over many further k-points): 23 s on 16 vCPUs (AMD EPYC)."]}}